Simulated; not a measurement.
{"formula": "Li2HfF6", "space_group": "P-31m", "property": "refractive index and optical absorption", "method": {"name": "r²SCAN by independent particles, moved to HSE06's gap, without excitons, local fields, phonons or spin–orbit coupling", "program": "dft", "known_error": "In our tests on 54 crystals with direct gaps over 1.2 eV, it missed the refractive index measured below the gap by 3% on average, while Abbe numbers were about a quarter too high, and absorption near the edge was often only half the measured."}, "notes": ["The onsets rest on HSE06's gap, which is too narrow in such halides, and leave out excitons, which lower a real edge and so take back part of that error. In our tests on five, that gap lay from 1.5 eV under the measured edge of absorption to 0.3 above it.", "Coordinates of k are in the reciprocal axes of the conventional cell.", "The remaining notes are on the crystal's structure and ground state.", "The gap of a halide in r²SCAN is typically 25 to 35% too narrow, by our tests."], "caution": "Some of these results are doubtful; see the notes after them.", "structure": {"cell": {"a": 4.942, "c": 4.62}, "sites": [["Li", "2c", "1/3", "2/3", 0], ["Hf", "1b", 0, 0, 0.5], ["F", "6k", 0.3293, 0, 0.2442]], "relaxed_in": "r²SCAN", "starting_structure": "a measured one from the Crystallography Open Database"}, "values": {"refractive_index_at_long_wavelengths": 1.49, "electronic_permittivity": 2.22, "refractive_index_at_589_nm": 1.5, "birefringence_at_long_wavelengths": 0.005, "birefringence_at_589_nm": 0.005, "abbe_number": 99, "onset_of_direct_absorption_at_1_per_μm_eV": 10.03, "onset_above_band_gap_eV": 0.12, "onset_of_direct_absorption_at_10_per_μm_eV": 10.12, "direct_absorption_at_589_nm_per_μm": 0, "efficiency_of_an_ideal_solar_cell_0.5_μm_thick_by_direct_absorption_percent": 0.0}, "ground_state": {"method": "r²SCAN", "program": "dft", "energy_above_hull_meV_per_atom": 0, "magnetic_order": "none"}, "notes_on_the_results": {"notes": ["Every transition is moved up by 1.61 eV, which makes the least direct gap 10.03 eV, as in HSE06. The band gap in HSE06 is 9.90 eV, and without phonons nothing is absorbed between the two.", "The transition across r²SCAN's least direct gap, at a point near k = (0.44, 0, 0), is weak: its Kane energy 2|p|²/m is 0.33 eV, as a mean over polarisations (0.00 across c and 0.98 along c). The first transition at that point whose mean Kane energy is 1 eV or more lies 0.75 eV higher. But absorption is strong just above that gap, so the transition across the least direct gap doesn't describe the edge.", "The polarisations' onsets lie close together: their spread, from where one reaches 1 per μm to where all do, is 0.07 eV.", "Up to 17 eV, the mean ε₂, smoothed, has peaks of 4.0 at 10.7 eV and 3.2 at 14.9 eV.", "Spin–orbit coupling, which is left out, narrows the least direct gap by 0.06 eV, and may move the onsets by as much.", "The remaining notes are on the crystal's structure and ground state.", "Learned potentials relaxed some other structures of this formula and put them higher, and DFT didn't calculate them, so one may still be lower."]}, "run_times": {"this_property": ["HSE06 single point with band energies (9 atoms, 4×4×4 k-mesh, bands at 2 k-points): 10 s on 16 vCPUs (AMD EPYC).", "r²SCAN single point with independent-particle optics, 2 runs (9 atoms, 6×6×6 k-mesh): 6 s (1 k-point for the optics, 25 empty bands) and 3.3 min (34 empty bands) on 4 vCPUs (AMD EPYC).", "Together these used 16 vCPU-minutes."]}}